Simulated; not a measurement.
{"formula": "Ni2IrPd", "space_group": "Pmmm", "property": "orbital make-up of the electronic states", "method": {"name": "r²SCAN, with Löwdin's projections of the states", "program": "our DFT code", "known_error": "In our tests on 61 crystals, our DFT code and VASP agreed within 0.05 eV on a centre and 1 point on a share nine times in ten, but another choice of orbitals often changes a share by 10 to 60% of itself, and typically moves a centre by 0.1 eV, or by 0.3 for an early metal's d and 0.7 for a metal's p."}, "notes": ["Our DFT code projects the states on free atoms' orbitals, made orthogonal by Löwdin's method, and our own script averages over energy, so counts and shares are approximate.", "A shell's centre is the mean energy of the middle 80% of its filled states, over all its element's atoms, and its marks are the means around their 10% and 90% points. Its count includes its share of the bonds, so a formally empty shell has one too.", "Energies are from the Fermi level, and states are counted down to −12 eV. A shell may have gaps between its marks, so its centre is a mean and needn't be a level. Weight in a distant band can pull a mark far out, and the centre too.", "Densities of states are of both spins, and are converged to about 5%, except beside narrow peaks and in dips. Those at the Fermi level are averaged over about 0.1 eV, so beside a steep edge they take in its tail.", "The rest of the states lies in shells that aren't named, such as most elements' outer s, or in no orbital, as between the atoms. Most metals' empty p shells aren't projected on, so their neighbours' counts and shares take in part of that weight.", "These states are calculated without spin–orbit coupling, which would split Ir 5d.", "The remaining notes are on the crystal's structure and ground state.", "r²SCAN can give a metal moments that are too large, or that the real one lacks, and can choose the wrong order."], "values": {"filled_shells": {"Ni 3d": {"electrons_per_atom": 8.7, "centre_eV": -2.1, "lower_mark_eV": -4.4, "upper_mark_eV": -0.6}, "Ir 5d": {"electrons_per_atom": 8.0, "centre_eV": -3.54, "lower_mark_eV": -5.9, "upper_mark_eV": -0.7}, "Pd 4d": {"electrons_per_atom": 9.3, "centre_eV": -3.32, "lower_mark_eV": -5.4, "upper_mark_eV": -1.0}}, "states_at_the_fermi_level_per_eV_per_atom": 0.91, "mean_states_per_eV_per_atom_in_ranges_from_the_fermi_level": {"−1.5 to 0 eV": 1.64, "−0.3 to 0 eV": 0.94, "0 to 0.3 eV": 1.0, "0 to 1.5 eV": 0.73}, "shares_at_the_fermi_level_percent": {"Ni 3d": 47, "Ir 5d": 29, "Pd 4d": 16, "the rest": 7}, "states_at_the_fermi_level_per_eV_per_atom_of_its_element": {"Ni 3d": 0.86, "Ir 5d": 1.07, "Pd 4d": 0.59}}, "structure": {"cell": {"a": 2.668, "b": 3.525, "c": 5.39}, "sites": [["Ni", "2q", 0, 0, 0.2373], ["Ir", "1f", 0.5, 0.5, 0], ["Pd", "1h", 0.5, 0.5, 0.5]], "relaxed_in": "r²SCAN", "starting_structure": "a calculated one from the Alexandria database"}, "ground_state": {"method": "r²SCAN", "program": "our DFT code", "energy_above_hull_meV_per_atom": 72, "magnetic_order": "antiferromagnetic"}, "notes_on_the_results": {"notes": ["Within 1.5 eV of the Fermi level the density of states, per eV and atom and averaged over about 0.1 eV, is highest (2.14) at −1.05 eV. Within 1.5 eV of the Fermi level it is lowest (0.24) at the upper end of that range."]}, "run_times": {"this_property": ["Our DFT code, r²SCAN single point with density of states (8 atoms, 448 k-points, 3,072-point k-mesh for the density of states, spin-polarised): 29 s on 16 vCPUs (AMD EPYC)."]}}